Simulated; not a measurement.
{"formula": "Ta4NiAs", "space_group": "I422", "property": "optical response and colour of a metal", "method": {"name": "r²SCAN", "program": "dft", "known_error": "In our tests on 21 metals, its reflectance near 633 nm missed the measured one by 4 percentage points in the median, but by 19 to 28 in copper, TiN and AuAl₂, and in an earlier test by 38 in VN."}, "notes": ["The spectrum is that of independent particles, without local fields or spin–orbit coupling. The free electrons' damping isn't calculated, but taken as 0.1 eV. The transitions between bands are smeared by 0.1 eV, and their lifetimes, which would smooth peaks and dips, are left out.", "A reflectance is a flat surface's at normal incidence, and the colour is that of its mirror reflection in daylight. They and ε are means over polarisations. The film is free-standing and has that mean ε, and the sunlight is AM1.5G. The sphere is far smaller than the wavelength, and a value for a range is a mean over photon energy.", "The lowest plasmon is taken as the first energy at which ε₁ rises through zero with an ε₂ under 2, or under 5 if that zero is sharp. The strongest peak of energy loss can lie far higher. Over 8 eV ε₁ often grazes zero, so the plasmon can be many eV wide, and another zero could have counted. Its energy hasn't been tested against measurement."], "structure": {"cell": {"a": 6.203, "c": 4.989}, "sites": [["Ta", "8j", 0.1586, 0.6586, 0.25], ["Ni", "2a", 0, 0, 0], ["As", "2b", 0, 0, 0.5]], "relaxed_in": "r²SCAN", "starting_structure": "a guess, made by putting other elements into another crystal's structure, and relaxing or resizing it with learned potentials"}, "values": {"unscreened_plasma_energy_of_free_electrons_eV": 3.25, "least_unscreened_plasma_energy_over_polarisations_eV": 2.56, "polarisation_of_plasmon_and_onset": "along c", "lowest_plasmon_eV": 21.47, "interband_onset_eV": null, "reflectance_percent": {"450 nm": 51, "550 nm": 49, "633 nm": 51, "650 nm": 52}, "permittivity_at_633_nm": {"ε1": 4.2, "ε2": 20}, "interband_ε2": {"0.5 eV": 33, "0.75 eV": 50, "1 eV": 39, "1.25 eV": 37, "1.5 eV": 28, "2 eV": 19, "3 eV": 17, "5 eV": 12}, "colour_CIELAB": {"L*": 76, "a*": 2, "b*": -2, "C*": 2}, "sunlight_absorbed_by_an_opaque_piece_percent": 44, "daylight_through_a_10_nm_film_percent": 23, "width_of_hyperbolic_range_eV": 0.0, "absorption_of_a_small_sphere_in_water_um2_per_um3": {"400 to 700 nm": 12, "700 to 1350 nm": 4.5}, "mean_interband_ε2_from_800_to_2500_nm": 39}, "ground_state": {"method": "r²SCAN", "program": "dft", "energy_above_hull_meV_per_atom": 0, "magnetic_order": "none"}, "notes_on_the_results": {"notes": ["The free electrons' plasma energy is 3.25 eV (2.6 across c and 4.3 along c). The plasmon is given for light polarised along c, where the crystal conducts best. That polarisation's ε₁ first rises through zero at 0.88 eV, but with an ε₂ of 37 that is too damped to count as a plasmon. The lowest zero that is sharp, or has little loss, is the plasmon at 21.47 eV.", "Up to 8 eV, the mean ε₂ of the transitions between bands has a local peak of 51 at 0.8 eV. For light polarised along c, the ε₂ of the transitions between bands is already over 1 at 0.3 eV, the lowest energy that is looked at, so no onset is given. A clear window, in which it stays under 1 just above the plasmon, is looked for only where the plasmon lies under 5 eV.", "The absorption of a small sphere of it in water has no strong, clear peak between 0.5 and 5 eV, but rises to 38 μm² per μm³ by 5 eV. The sphere's plasmon needs ε₁ near −3.5 and a small ε₂.", "From 1.21 eV to 1.73 eV, ε₁ is negative for one polarisation and positive for another, and that is the widest of several such stretches. But to count as hyperbolic it has to be larger in size than ε₂ in both, and no such range is 0.05 eV wide. Within that stretch it comes nearest at 1.58 eV, where ε is 3.4 + 27i across c and −3.1 + 24i along c."]}, "run_times": {"this_property": ["r²SCAN single point with independent-particle optics (6 atoms, 9×9×9 k-mesh, 99 bands, k·p interpolation between the k-points): 69 s on 4 vCPUs (AMD EPYC)."]}}